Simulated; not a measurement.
{"material": "Al0.67Sc0.33N with Ca on 12.5% of the cation sites and compensating vacancies on 4.17% of the N sites, stress-free", "series": ["Wurtzites with 6 Ca on cation sites and 2 anion vacancies, in a cell of 48 formula units, stress-free: the host changes", "Al0.67Sc0.33N with 6 X on cation sites and 2 anion vacancies, in a cell of 48 formula units, stress-free: the element X changes", "Al0.67Sc0.33N with 3n Ca on cation sites and n anion vacancies, in a cell of 48 formula units, stress-free: the number n changes"], "method": "Plane-wave PAW DFT in our DFT code, with static nuclei, in a neutral periodic cell of 48 formula units, Al26Sc16Ca6N46. Structures were searched with the learned potential PET-MAD, which also proposed the steps, and relaxed on r²SCAN+rVV10's forces at the k-point (¼, ¼, ¼). Values in r²SCAN, PBEsol and LDA are each relaxed again in that functional, on its own lattice, and HSE06's are single points on the r²SCAN+rVV10 structures. Energies, gaps and charges are taken on four k-points that include Γ, after a search for lower electronic states, which also tries spin in the main method, and in the others if the gap is narrow. A gap is between the last filled and the first empty level there, a defect's included. The smooth cutoff is centred at 570 eV, or 510 eV in HSE06. The cell's size and c/a are free, and it keeps its hexagonal shape. The cations are in one fixed quasi-random arrangement. Coordinations are Hoppe's effective ones, with their weighted bond lengths. The dopants' and vacancies' sites aren't searched again in the reversed state, so it can differ in energy. Uniform reversal is a climbing elastic band on which the columns of atoms along c are held in step. The atoms are otherwise free. A barrier is its top over the starting state. That top wasn't tested for a second unstable direction, so a lower way may lie beside it. The polarisation is half the charge that a reversal moves along c, by Berry phases. Those phases, and the images' and the reversed state's energies, are at (¼, ¼, ¼). The steepest slope is the field along c at which the band's own path would run downhill throughout. Nothing is relaxed in a field, so it only estimates the intrinsic coercive field. Real films switch by nuclei and moving walls, at lower fields. The free path holds no atoms, and its barrier depends on the cell's size. It was searched with PET-MAD, on which its way between the saddles rests. The other methods have only the saddle that is highest in the main one.", "known_errors": ["The checks against measurements give mean differences, for r²SCAN+rVV10 unless another method is named. Our marks were set beforehand. A value's is in brackets, and changes between compositions or stresses have to be within 50% of their size, with 80% going the right way.", "The polarisation, against the remanent one of AlScN, AlBN, AlYN, AlGdN, GaScN and ZnMgO films: 7% off on 15 values (mark 10%); the changes are 37% off; 6 of 6 go the right way. This met our marks.", "The steepest slope of a uniform reversal's energy against its polarisation, in stress-free cells, against alloy films' coercive fields: 4.0 times as large on 9 values (mark 50%). This missed our marks. In clamped AlScN it's 6 times. Films switch by nuclei and moving walls.", "That slope's relative changes, against those of coercive fields: the changes are 39% off; 12 of 14 go the right way. This met our marks.", "Barriers have no measured values. Other dopants weren't checked, nor the effects of vacancies.", "VASP's r²SCAN+rVV10 differs by 1% on 6 barriers (of 228 meV per formula unit on average).", "In undoped crystals, on 24 barriers (of 409 meV per formula unit on average), the differences from the RPA are 3% for r²SCAN+rVV10, 4% for r²SCAN, 8% for PBEsol, 4% for LDA and 2% for HSE06.", "The free path is searched twice, the second time harder, and the lower sound one is kept. ", "Our DFT code warns that the Berry phases' mesh is coarse, but 2×2×4 k-points changed 7 polarisations by 0.2% at most.", "Another quasi-random arrangement of the dopants changed 12 uniform barriers by 4% on average, and 19 meV per formula unit at most."], "starting_state": {"r²SCAN+rVV10": {"a_A": 3.383, "c_A": 4.9, "c_over_a": 1.448, "mean_u": 0.4235, "least_and_most_buckling_of_a_column_A": [-0.07, 0.63], "volume_per_cation_site_A3": 24.27, "by_element": {"Al": {"coordination": 3.8, "bond_A": 1.903, "bader_charge_e": 2.48}, "Sc": {"coordination": 4.1, "bond_A": 2.104, "bader_charge_e": 1.88}, "Ca": {"coordination": 3.6, "bond_A": 2.303, "bader_charge_e": 1.43}, "N": {"coordination": 3.6, "bond_A": 1.966, "bader_charge_e": -2.24}}}, "gap_eV": {"r²SCAN+rVV10": 2.04, "HSE06": 2.7}}, "uniform_reversal": {"by the layered hexagonal structure": {"motion": "Each buckled layer flattens, and buckles the other way.", "barrier_meV_per_formula_unit": {"r²SCAN+rVV10": 45.3, "r²SCAN": 53.0, "HSE06": 44.8}, "polarisation_uC_per_cm2": {"r²SCAN+rVV10": 75.2, "r²SCAN": 77.3}, "steepest_slope_as_a_field_there_and_back_MV_per_cm": {"r²SCAN+rVV10": [8.5, 5.2], "r²SCAN": [9.7, 6.6]}, "reversed_state's_energy_meV_per_formula_unit": {"r²SCAN+rVV10": 12.7, "r²SCAN": 12.7}, "r²SCAN+rVV10": {"anions'_mean_travel_against_the_cations_A": 0.761, "effective_charge_of_an_anion_over_that_travel_e": -3.12, "images": {"charge_switched_uC_per_cm2": [0.0, 4.6, 10.9, 19.3, 31.7, 49.9, 73.6, 98.9, 115.6, 128.1, 137.7, 145.0, 150.5], "energy_meV_per_formula_unit": [0.0, 2.6, 10.0, 20.7, 32.7, 41.8, 44.6, 41.6, 35.5, 27.6, 20.1, 14.8, 12.7], "largest_force_left_eV_per_A": 0.04}}, "top": {"r²SCAN+rVV10": {"a_A": 3.504, "c_A": 4.408, "c_over_a": 1.258, "mean_u": 0.4987, "least_and_most_buckling_of_a_column_A": [-0.08, 0.07], "volume_per_cation_site_A3": 23.43, "by_element": {"Al": {"coordination": 4.1, "bond_A": 1.958, "bader_charge_e": 2.49}, "Sc": {"coordination": 4.8, "bond_A": 2.13, "bader_charge_e": 1.88}, "Ca": {"coordination": 4.2, "bond_A": 2.292, "bader_charge_e": 1.41}, "N": {"coordination": 4.1, "bond_A": 2.023, "bader_charge_e": -2.24}}}, "gap_eV": {"r²SCAN+rVV10": 1.45, "HSE06": 2.08}}}}, "lowest_free_path_found": {"search": "PET-MAD relaxed 10 paths, towards 1 reversed state. The one that was kept, by its r²SCAN+rVV10 top, began as the route by the layered hexagonal structure, taken as a moving front. It has 4 high summits in PET-MAD, of which r²SCAN+rVV10 refined 1.", "barrier_meV_per_formula_unit": {"r²SCAN+rVV10": 32.3, "r²SCAN": 38.0, "HSE06": 32.7}, "PET-MAD": {"deepest_well_on_the_way_under_both_polar_states_meV_per_formula_unit": 4}, "r²SCAN+rVV10": {"barrier_eV_per_cell": 1.55, "barrier_over_the_lowest_uniform_one": 0.71, "columns_at_the_top": {"under a fifth of the way": 1, "on their way": 21, "over four fifths of the way": 2}}, "top": {"r²SCAN+rVV10": {"a_A": 3.476, "c_A": 4.506, "c_over_a": 1.296, "mean_u": 0.5116, "least_and_most_buckling_of_a_column_A": [-0.33, 0.32], "volume_per_cation_site_A3": 23.58, "by_element": {"Al": {"coordination": 4.0, "bond_A": 1.936, "bader_charge_e": 2.49}, "Sc": {"coordination": 4.7, "bond_A": 2.134, "bader_charge_e": 1.88}, "Ca": {"coordination": 4.1, "bond_A": 2.298, "bader_charge_e": 1.41}, "N": {"coordination": 3.9, "bond_A": 2.005, "bader_charge_e": -2.24}}}, "gap_eV": {"r²SCAN+rVV10": 1.66, "HSE06": 2.29}}}, "changes": {"from": "AlN with Sc on 33.3% of the cation sites, stress-free", "the barrier to uniform reversal by the layered hexagonal structure, in meV per formula unit": {"r²SCAN+rVV10": -36.5, "r²SCAN": -38.2, "HSE06": -35.5, "methods_agree_on_the_sign": "yes among these, but the wurtzite phase isn't kept in PBEsol and LDA"}, "the barrier on the lowest free path found, in meV per formula unit": {"r²SCAN+rVV10": -27.7, "r²SCAN": -20.1, "HSE06": -24.2, "methods_agree_on_the_sign": "yes among these, but the wurtzite phase isn't kept in PBEsol and LDA"}, "the polarisation that reverses by the layered hexagonal structure, in μC/cm²": {"r²SCAN+rVV10": -35.3, "r²SCAN": -34.0, "methods_agree_on_the_sign": "yes among these, but the wurtzite phase isn't kept in PBEsol and LDA"}}, "r²SCAN+rVV10_structure_at_the_top_by_the_layered_hexagonal_structure": {"cell_A": [[10.512, 0.0, 0.0], [0.0, 12.138, 0.0], [0.0, 0.0, 8.816]], "fractional_positions": {"Al": "0.9972 0.9974 0.9836; 0.1727 0.2441 0.9792; 0.0010 0.1555 0.1985; 0.9938 0.9810 0.4783; 0.9966 0.1543 0.7639; 0.1655 0.9236 0.2392; 0.0042 0.4875 0.4472; 0.9929 0.6959 0.7322; 0.1634 0.9253 0.7232; 0.3362 0.1619 0.2336; 0.5066 0.4126 0.2345; 0.5029 0.2478 0.4770; 0.3422 0.4991 0.9827; 0.5002 0.7582 0.9765; 0.5026 0.9216 0.2289; 0.5022 0.7573 0.4836; 0.5044 0.9185 0.7318; 0.8382 0.2376 0.9815; 0.6674 0.1604 0.2457; 0.6630 0.0036 0.4807; 0.8100 0.2482 0.4838; 0.6707 0.1595 0.7182; 0.8257 0.9288 0.2422; 0.6593 0.5052 0.4803; 0.6607 0.6753 0.7280; 0.8290 0.9289 0.7166", "Sc": "0.1852 0.4012 0.2369; 0.0119 0.4886 0.0094; 0.1619 0.7557 0.9789; 0.1652 0.7493 0.4861; 0.3287 0.9978 0.9835; 0.5059 0.2503 0.9884; 0.3410 0.9962 0.4791; 0.3378 0.1656 0.7285; 0.5098 0.4170 0.7297; 0.3388 0.6740 0.2289; 0.3424 0.5020 0.4812; 0.3413 0.6752 0.7346; 0.6690 0.0040 0.9804; 0.8303 0.3980 0.2371; 0.8260 0.7632 0.9741; 0.6557 0.6739 0.2289", "Ca": "0.1428 0.2299 0.4838; 0.1606 0.4209 0.7335; 0.9897 0.6713 0.2375; 0.8424 0.4138 0.7252; 0.6775 0.5029 0.9796; 0.8255 0.7512 0.4803", "N": "0.0002 0.0046 0.2509; 0.1619 0.2252 0.2135; 0.1623 0.4180 0.4682; 0.0004 0.0039 0.7090; 0.1492 0.2299 0.7499; 0.9915 0.1550 0.9825; 0.1841 0.4085 0.9856; 0.0038 0.4870 0.2372; 0.1697 0.7680 0.2307; 0.0058 0.6303 0.5321; 0.1563 0.9244 0.4786; 0.1563 0.7690 0.7307; 0.9948 0.6529 0.9412; 0.1494 0.9278 0.9815; 0.3347 0.9993 0.2310; 0.5046 0.2453 0.2372; 0.3476 0.1675 0.4753; 0.5118 0.4057 0.4758; 0.3336 0.9891 0.7279; 0.5186 0.2411 0.7276; 0.3309 0.1682 0.9856; 0.4904 0.4155 0.9862; 0.3513 0.4975 0.2306; 0.4966 0.7694 0.2276; 0.3417 0.6806 0.4811; 0.5149 0.9145 0.4804; 0.3446 0.5070 0.7301; 0.5101 0.7637 0.7296; 0.3399 0.6677 0.9790; 0.4995 0.9134 0.9780; 0.6617 0.0041 0.2362; 0.8453 0.2193 0.2657; 0.6580 0.1648 0.4761; 0.8459 0.4048 0.4750; 0.6638 0.0025 0.7231; 0.8434 0.2167 0.6955; 0.6848 0.1728 0.9854; 0.8608 0.3859 0.9884; 0.6648 0.4926 0.2482; 0.8167 0.7758 0.2225; 0.6413 0.6624 0.4811; 0.8273 0.9420 0.4805; 0.6687 0.5178 0.7094; 0.8295 0.7702 0.7344; 0.6550 0.6856 0.9722; 0.8434 0.9345 0.9771"}}, "notes_on_the_results": {"doubts": ["In PBEsol, the wurtzite phase had 1 of its 24 columns turn over. It ended with a mean buckling of 0.33 Å, 4 columns flat, and its atoms 0.20 Å rms sideways from their sites.", "In LDA, the wurtzite phase had 1 of its 24 columns turn over. It ended with a mean buckling of 0.31 Å, 4 columns flat, and its atoms 0.20 Å rms sideways from their sites."]}, "run_times": ["one route's r²SCAN+rVV10 relaxations and elastic bands in our DFT code, with starts and steps from PET-MAD (94 atoms): 668 s on 8 vCPUs (Intel Xeon).", "a search for paths with PET-MAD, and its r²SCAN+rVV10 saddles in our DFT code, 2 runs (94 atoms): 1,805 to 4,830 s each on 16 vCPUs (AMD EPYC).", "r²SCAN+rVV10 single points in our DFT code, with a search for lower electronic states and Bader charges (94 atoms): 1,070 s on 8 vCPUs (Intel Xeon).", "the phases, bands and saddle relaxed again in r²SCAN, in our DFT code, with steps from PET-MAD (94 atoms): 1,033 s on 8 vCPUs (Intel Xeon).", "r²SCAN single points in our DFT code, with a search for lower electronic states (94 atoms): 447 s on 8 vCPUs (Intel Xeon).", "the phases, bands and saddle relaxed again in PBEsol, in our DFT code, with steps from PET-MAD (94 atoms): 183 s on 8 vCPUs (Intel Xeon).", "PBEsol single points in our DFT code, with a search for lower electronic states (94 atoms): 123 s on 8 vCPUs (Intel Xeon).", "the phases, bands and saddle relaxed again in LDA, in our DFT code, with steps from PET-MAD (94 atoms): 115 s on 8 vCPUs (AMD EPYC).", "LDA single points in our DFT code, with a search for lower electronic states (94 atoms): 48 s on 8 vCPUs (Intel Xeon).", "HSE06 single points in our DFT code, with a search for lower electronic states (94 atoms): 6,109 s on 16 vCPUs (Intel Xeon).", "r²SCAN+rVV10 single points in our DFT code, with a search for lower electronic states and Berry phases (94 atoms): 473 s on 8 vCPUs (AMD EPYC).", "r²SCAN single points in our DFT code, with a search for lower electronic states and Berry phases (94 atoms): 1,312 s on 8 vCPUs (Intel Xeon)."]}